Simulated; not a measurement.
{"formula": "ScPdSn2", "space_group": "P4/mmm", "property": "optical response and colour of a metal", "method": {"name": "r²SCAN", "program": "dft", "known_error": "In our tests on 21 metals, its reflectance near 633 nm missed the measured one by 4 percentage points in the median, but by 19 to 28 in copper, TiN and AuAl₂, and in an earlier test by 38 in VN."}, "notes": ["The spectrum is that of independent particles, without local fields or spin–orbit coupling. The free electrons' damping isn't calculated, but taken as 0.1 eV. The transitions between bands are smeared by 0.1 eV, and their lifetimes, which would smooth peaks and dips, are left out.", "A reflectance is a flat surface's at normal incidence, and the colour is that of its mirror reflection in daylight. They and ε are means over polarisations. The film is free-standing and has that mean ε, and the sunlight is AM1.5G. The sphere is far smaller than the wavelength, and a value for a range is a mean over photon energy.", "The lowest plasmon is taken as the first energy at which ε₁ rises through zero with an ε₂ under 2, or under 5 if that zero is sharp. The strongest peak of energy loss can lie far higher. Over 8 eV ε₁ often grazes zero, so the plasmon can be many eV wide, and another zero could have counted. Its energy hasn't been tested against measurement.", "The remaining notes are on the crystal's structure and ground state.", "r²SCAN puts grey tin, the reference for Sn, about 0.1 eV per atom too far below white tin, the metal (against the real difference in Mehl et al., arXiv:2010.07168). So a metal's formation energy can be about 0.1 eV too high for each Sn atom, as our fit to measured intermetallics also finds, with a wide scatter. That changes its energy above the hull only where elemental Sn is a competing phase."], "values": {"unscreened_plasma_energy_of_free_electrons_eV": 5.71, "least_unscreened_plasma_energy_over_polarisations_eV": 5.62, "polarisation_of_plasmon_and_onset": "none, as they are those of the mean ε", "lowest_plasmon_eV": 14.09, "interband_onset_eV": null, "reflectance_percent": {"450 nm": 58, "550 nm": 59, "633 nm": 59, "650 nm": 59}, "permittivity_at_633_nm": {"ε1": -3.9, "ε2": 23}, "interband_ε2": {"0.5 eV": 49, "0.75 eV": 32, "1 eV": 25, "1.25 eV": 23, "1.5 eV": 27, "2 eV": 22, "3 eV": 14, "5 eV": 8.7}, "plasmonic_quality_−ε1/ε2_at_633_nm": 0.17, "colour_CIELAB": {"L*": 81, "a*": 0, "b*": 1, "C*": 1}, "sunlight_absorbed_by_an_opaque_piece_percent": 37, "daylight_through_a_10_nm_film_percent": 21, "width_of_hyperbolic_range_eV": 0.0, "absorption_of_a_small_sphere_in_water_um2_per_um3": {"400 to 700 nm": 14, "700 to 1350 nm": 5.7}, "mean_interband_ε2_from_800_to_2500_nm": 29}, "structure": {"cell": {"a": 4.427, "c": 4.118}, "sites": [["Sc", "1a", 0, 0, 0], ["Pd", "1c", 0.5, 0.5, 0], ["Sn", "2e", 0, 0.5, 0.5]], "relaxed_in": "r²SCAN", "starting_structure": "a calculated one from the Alexandria database"}, "ground_state": {"method": "r²SCAN", "program": "dft", "energy_above_hull_meV_per_atom": 121, "magnetic_order": "none"}, "notes_on_the_results": {"notes": ["The free electrons' plasma energy is 5.71 eV (5.6 across c and 5.9 along c). With the transitions between bands, the lowest plasmon lies at 14.09 eV, where the mean ε₁ rises through zero and ε₂, with the free electrons' part, is 0.61.", "The mean ε₂ of the transitions between bands is already over 1 at 0.3 eV, the lowest energy that is looked at, so no onset is given. A clear window, in which it stays under 1 just above the plasmon, is looked for only where the plasmon lies under 5 eV.", "At 633 nm, by axis, ε is −9.9 + 26i across c and 7.9 + 16i along c. Depending on the polarisation, it reflects 66% across c and 45% along c, a contrast of 20 points by the unrounded values.", "The absorption of a small sphere of it in water has no strong, clear peak between 0.5 and 5 eV, but rises to 61 μm² per μm³ by 5 eV. The sphere's plasmon needs ε₁ near −3.5 and a small ε₂.", "From 1.43 eV to 2.70 eV, ε₁ is negative for one polarisation and positive for another, and that is the widest of several such stretches. But to count as hyperbolic it has to be larger in size than ε₂ in both, and no such range is 0.05 eV wide. Within that stretch it comes nearest at 2.23 eV, where ε is −8.9 + 21i across c and 8.2 + 19i along c."]}, "run_times": {"this_property": ["r²SCAN single point with independent-particle optics (4 atoms, 686 k-points, 64 bands, k·p interpolation between the k-points): 50 s on 4 vCPUs (Intel Xeon)."]}}